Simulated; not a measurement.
{"formula": "SrGeO3", "space_group": "C2/c", "property": "Seebeck coefficient against doping and temperature", "of": {"carriers": "holes"}, "method": {"name": "Boltzmann equation at a constant relaxation time, on HSE06's bands with spin–orbit coupling, as our own script fitted them to its levels and r²SCAN's", "program": "The DFT code and BoltzTraP2 26.3.1", "known_error": "In our only tests with gaps over 1 eV in r²SCAN, on three oxides and TiCoSb, whose gaps reach 2.2 eV, it fell short of all 14 measured coefficients, typically by a third. Our checks add no k-points between the lines that a note describes, so a value can occasionally be off by several times what they show, above all where many bands cross near an edge, as in a supercell."}, "notes": ["Each mass is that of one parabolic band with as many holes and the same conductivity or Seebeck coefficient.", "The values without an axis are for grains of all orientations side by side. In so low a symmetry the axes are the conductivity's principal ones, which are found anew at each doping and temperature.", "While one sign of carrier conducts, the coefficient depends on how the relaxation time changes with energy, and not on its length. The second set of values has scattering in proportion to the density of states, which in doped crystals missed measurements by more, nearly always falling short, and sometimes had the wrong sign.", "Doping only moves the Fermi level in the static crystal's bands, which is crude at 10²¹ per cm³. Phonon drag and polarons are left out, and whether the crystal can be so doped or so heated isn't calculated.", "The remaining notes are on the crystal's structure and ground state.", "The gap in r²SCAN is typically 20 to 30% too narrow, by our tests."], "caution": "Some of these results are doubtful; see the notes after them.", "structure": {"cell": {"a": 12.563, "b": 7.273, "c": 11.265, "beta": 111.34}, "sites": [["Sr", "4c", 0.25, 0.25, 0], ["Sr", "8f", 0.0858, 0.2437, 0.4993], ["Ge", "4e", 0, 0.8433, 0.25], ["Ge", "8f", 0.1295, 0.4525, 0.2464], ["O", "4e", 0, 0.3505, 0.25], ["O", "8f", 0.0506, 0.0612, 0.899], ["O", "8f", 0.1161, 0.3011, 0.7486], ["O", "8f", 0.1252, 0.4067, 0.0951], ["O", "8f", 0.2277, 0.4038, 0.3944]], "relaxed_in": "r²SCAN", "starting_structure": "a measured one from the Crystallography Open Database"}, "values": {"net_doping_per_cm3": [1e+18, 1e+19, 1e+20, 1e+21], "seebeck_coefficient_microvolt_per_K": {"300 K": [710, 511, 314, 129], "600 K": [780, 582, 384, 188], "900 K": [826, 627, 429, 232]}, "seebeck_coefficient_with_scattering_by_density_of_states_microvolt_per_K": {"300 K": [658, 460, 263, 83], "600 K": [736, 538, 340, 145], "900 K": [784, 586, 387, 190]}, "seebeck_coefficient_by_axis_microvolt_per_K": {"best conducting": {"300 K": [713, 514, 318, 135], "600 K": [783, 584, 386, 190], "900 K": [823, 625, 426, null]}, "second": {"300 K": [712, 513, 316, 123], "600 K": [775, 577, 378, 182], "900 K": [825, 626, 428, 233]}, "third": {"300 K": [698, 500, 303, 116], "600 K": [779, 580, 383, 190], "900 K": [835, 636, 438, 244]}}, "conductivity_over_relaxation_time_1e18_per_ohm_m_s": {"300 K": [0.0064, 0.064, 0.63, 5.3], "600 K": [0.0039, 0.039, 0.38, 3.4], "900 K": [0.0025, 0.025, 0.25, 2.3]}, "conductivity_over_relaxation_time_by_axis_1e18_per_ohm_m_s": {"best conducting": {"300 K": [0.011, 0.11, 1.1, 9.4], "600 K": [0.0069, 0.069, 0.69, 6.1], "900 K": [0.0045, 0.045, 0.45, null]}, "second": {"300 K": [0.0041, 0.041, 0.41, 3.5], "600 K": [0.0024, 0.024, 0.24, 2.1], "900 K": [0.0016, 0.015, 0.15, 1.4]}, "third": {"300 K": [0.0039, 0.039, 0.38, 3.0], "600 K": [0.0022, 0.022, 0.22, 1.9], "900 K": [0.0015, 0.015, 0.14, 1.3]}}, "fermi_level_below_the_valence_band_top_eV": {"300 K": [-0.16, -0.1, -0.03, 0.04], "600 K": [-0.37, -0.25, -0.13, -0.01], "900 K": [-0.62, -0.44, -0.26, -0.07]}, "conductivity_mass_in_electron_masses": {"300 K": [4.4, 4.4, 4.5, 5.3], "600 K": [7.3, 7.3, 7.4, 8.4], "900 K": [11, 11, 11, 12]}, "seebeck_mass_in_electron_masses": {"300 K": [5.3, 5.3, 5.3, 4.9], "600 K": [4.6, 4.6, 4.6, 4.3], "900 K": [4.4, 4.4, 4.4, 4.2]}, "highest_power_factor_over_relaxation_time_1e10_W_per_m_K2_s": {"300 K": 9.7, "600 K": 12, "900 K": 12}, "doping_at_that_power_factor_per_cm3": {"300 K": 6e+20, "600 K": 1e+21, "900 K": 1e+21}, "seebeck_coefficient_at_that_power_factor_microvolt_per_K": {"300 K": 173, "600 K": 192, "900 K": 232}, "gap_of_these_bands_eV": 5.29}, "ground_state": {"method": "r²SCAN", "program": "dft", "energy_above_hull_meV_per_atom": 0, "magnetic_order": "none"}, "notes_on_the_results": {"notes": ["The bands are r²SCAN's, corrected by a fit to HSE06's own levels at 36 k-points. Near the edges the fit misses a point that is left out of it by about 3 meV, on average.", "The bands have a gap of 5.29 eV, against a gap of 4.14 eV in r²SCAN with spin–orbit coupling.", "Within 0.3 eV of their top, the valence bands have maxima at a point near k = (0.13, 0, 0.28) (2 valleys), at Γ (one valley, 0.12 eV lower), at Γ (one valley, 0.23 eV lower), at Γ (one valley, 0.26 eV lower) and further off at other points. Here k is in the reciprocal axes of the conventional cell. Valleys with a barrier of under 15 meV between them count as one. Where two bands cross, the interpolation can make the crossing look like a valley.", "The sums count the calculated bands' states within 1.2 eV of the band edges, with BoltzTraP2's limit on the Fermi function's argument (fd._FD_XMAX) set to 60. For the second set, our script finds the mean squared velocity at each energy in bins of 0.005 meV, on up to eight randomly shifted k-meshes.", "BoltzTraP2 interpolated the bands from 378 k-points that symmetry leaves distinct, and misses further points near the edges by about 1 meV. The crystal's lattice planes lie up to 10.5 Å apart, so each k-point near a band edge was put on a line of 12 across the zone, at right angles to those planes. As a check, the sums were repeated with lines of half as many, and with a Fourier series that is smoother from one line to the next, each time with other random shifts. That changes the given tables of Seebeck coefficients and conductivities by 5% or less, with a coefficient's size taken as at least 86 μV/K and at most 500. Any that it changes by over 5%, or doesn't give, is null, as is an axis's coefficient wherever its conductivity is. So is any mass or power factor that rests on one, or itself changes by over 10%, or whose best doping isn't settled.", "The highest power factor is sought among the dopings of 10¹⁷ to 10²¹ per cm³ that give the coefficient the carriers' own sign, and leave the Fermi level within 0.5 eV of the gap. At 900 K it is still rising at one of those limits."]}, "run_times": {"this_property": ["r²SCAN+SOC single point with band energies, 10 runs (30 atoms, 24 k-points): from 23 s (bands at 4 k-points) to 3.9 min (bands at 58 k-points) on 16 vCPUs, summing to 15 min.", "Gaussian-process model of a hybrid's correction to the bands, 3 runs: 2 s each on 4 vCPUs (AMD EPYC), summing to 6 s.", "HSE06+SOC single point with band energies, 5 runs (30 atoms, 15 k-points, bands at 6 k-points, light settings): 2.7 to 3.3 min each on 32 vCPUs (AMD EPYC), summing to 15 min.", "BoltzTraP2, band interpolation and Boltzmann transport, 3 runs (30 atoms, 26 bands): from 41 s (258 irreducible k-points) to 46 s (378 irreducible k-points) on 4 vCPUs (Intel Xeon), summing to 2.2 min.", "BoltzTraP2, band interpolation and search for valleys (30 atoms, 26 bands, 150 irreducible k-points): 4 s on 4 vCPUs (Intel Xeon).", "Together these used 12 vCPU-hours."]}}